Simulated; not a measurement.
{"material": "amorphous Sc₀.₆Al₀.₄O₁.₅ on Si", "family": "amorphous insulators on silicon, germanium and other cubic channels", "design": {"channel": "Si", "host": "Sc", "guest": "Al", "share": 0.4, "nitrogen": 0}, "what": "one periodic stack of amorphous Sc₀.₆Al₀.₄O₁.₅ and Si(001), with two interfaces", "formula": "Al20Sc30O91Si88", "method": "A stack is periodic, with two abrupt interfaces on Si(001), and has no native oxide, interlayer, hydrogen or fixed charge. The insulator has just enough extra anions to take the electrons of the faces' cut bonds. The insulator was melted and quenched between the faces by the learned potential PET-MAD, with every mass set to 25 u, under restraints that keep the channel whole, its back bonds free of anions, the anions apart and the film unpolarised. Then r²SCAN relaxed it for up to about eight steps at one k-point, with the channel's inner planes held, and lined up the two sides by the potentials at their atoms. The insulator's edges are medians over 6 cells of the glass alone, which PET-MAD quenched and r²SCAN relaxed. They are from PBE0 with 1/ε∞ of exact exchange, in one snapshot of PET-MAD's zero-point and 300 K vibrations. The channel's edges are HSE06's at r²SCAN's lattice, with the valence edge raised as spin–orbit coupling raises r²SCAN's. The code is our DFT code, but for the channel's lattice and spin–orbit shift and the glass's ε∞, which are VASP's.", "check_against_measurements": {"summary": "This method failed its check, against internal photoemission from one group on 12 channels and photoemission from seven groups on silicon. Between channels, a change in the insulator's conduction edge over the channel's valence edge was 0.68 eV off (root mean square), where 0.5 was allowed and predicting no change gives 0.70. A change of insulator was 0.69 eV off for electrons, against 0.64, and 0.87 for holes, against 0.92. Without silica, both were about twice as far off as predicting no change. Against internal photoemission, the conduction edges of insulators other than silica lay 0.5 eV too low on silicon, on average, and 0.5 eV too high on germanium. Barriers for holes were 0.7 eV too high on average, and Al₂O₃'s and HfO₂'s on silicon 0.9 to 2.3 eV too high. Nine of the alloy channels weren't compared, SiGe among them. The channel's gap, which the barrier for electrons subtracts, is unchecked, as are the density, the permittivity and the bonds.", "properties": {}}, "caveats": ["The potential feels no long-range field, and it sets where the ions near the interface end up, and so the interface's dipole. Melting eight pairs again in r²SCAN moved their mean barriers by up to 0.7 eV, and the standard errors leave that out.", "A stack has a gap if r²SCAN gives it over 0.3 eV at its one k-point. The others are averaged in, and the mean is unsound if they are the majority.", "By our own rule, a cell is partly crystallised if its cations' strongest Bragg peak is over half a perfect crystal's. Glassy ones have 0.15 to 0.4 of it, and some lie between.", "The hybrid's gaps of these glasses can miss those of real films by about 2 eV either way. Silica's is 9.9 eV against a measured 8.9 (Afanas'ev and Stesmans, 2000)."], "against_photoemission": "This very pair wasn't compared. In the check's Sc₂O₃ on Si, the insulator's conduction edge over the channel's valence edge is 0.33 eV below one group's measured value, and the barrier for holes is 0.51 eV above what follows from that group's gap of the insulator. This design may miss by another amount.", "this_stack": {"electron_barrier_ev": 1.729, "hole_barrier_ev": 3.606, "r2scan_gap_at_one_k_point_ev": 1.122}, "mean_of_all_stacks": {"electron_barrier_ev": 1.591, "hole_barrier_ev": 3.744, "percent_with_a_gap": 100.0}, "partly_crystallised": false, "strongest_bragg_peak_of_the_cations": 0.234, "mean_atom_of_the_channel_faces": {"bonds_to_insulator_anions": 2.0, "bonds_to_insulator_cations": 0.0, "bonds_along_the_face": 0.0, "share_with_under_four_bonds": 0.0}, "largest_force_left_ev_angstrom": 0.104, "quench_ps": 14.1, "structure_from_learned_potential": {"lattice_angstrom": [[10.88, 0.0, 0.0], [0.0, 10.88, 0.0], [0.0, 0.0, 31.325]], "sites_fractional": [["Si", 0.0152, 0.0077, 0.4346], ["Si", 0.2261, 0.2155, 0.4371], ["Si", 0.9812, 0.4794, 0.4282], ["Si", 0.2899, 0.7651, 0.4357], ["Si", 0.487, 0.9803, 0.436], ["Si", 0.7763, 0.2613, 0.4392], ["Si", 0.5188, 0.5166, 0.4303], ["Si", 0.7294, 0.7179, 0.4386], ["Si", 0.1313, 0.3677, 0.3916], ["Si", 0.3737, 0.1181, 0.3926], ["Si", 0.1299, 0.866, 0.3943], ["Si", 0.3842, 0.6283, 0.3872], ["Si", 0.628, 0.3647, 0.3938], ["Si", 0.8758, 0.12, 0.3922], ["Si", 0.6287, 0.8691, 0.3939], ["Si", 0.8694, 0.6238, 0.39], ["Si", 0.9994, 0.2485, 0.3478], ["Si", 0.2483, 0.9959, 0.3483], ["Si", 0.0008, 0.7488, 0.3487], ["Si", 0.2506, 0.4998, 0.3481], ["Si", 0.4979, 0.2464, 0.3493], ["Si", 0.7485, 0.9977, 0.3491], ["Si", 0.5058, 0.755, 0.3459], ["Si", 0.7461, 0.4948, 0.3476], ["Si", 0.125, 0.125, 0.3039], ["Si", 0.375, 0.375, 0.3039], ["Si", 0.125, 0.625, 0.3039], ["Si", 0.375, 0.875, 0.3039], ["Si", 0.625, 0.125, 0.3039], ["Si", 0.875, 0.375, 0.3039], ["Si", 0.625, 0.625, 0.3039], ["Si", 0.875, 0.875, 0.3039], ["Si", 0.0, 0.0, 0.2605], ["Si", 0.25, 0.25, 0.2605], ["Si", 0.0, 0.5, 0.2605], ["Si", 0.25, 0.75, 0.2605], ["Si", 0.5, 0.0, 0.2605], ["Si", 0.75, 0.25, 0.2605], ["Si", 0.5, 0.5, 0.2605], ["Si", 0.75, 0.75, 0.2605], ["Si", 0.125, 0.375, 0.2171], ["Si", 0.375, 0.125, 0.2171], ["Si", 0.125, 0.875, 0.2171], ["Si", 0.375, 0.625, 0.2171], ["Si", 0.625, 0.375, 0.2171], ["Si", 0.875, 0.125, 0.2171], ["Si", 0.625, 0.875, 0.2171], ["Si", 0.875, 0.625, 0.2171], ["Si", 0.0, 0.25, 0.1737], ["Si", 0.25, 0.0, 0.1737], ["Si", 0.0, 0.75, 0.1737], ["Si", 0.25, 0.5, 0.1737], ["Si", 0.5, 0.25, 0.1737], ["Si", 0.75, 0.0, 0.1737], ["Si", 0.5, 0.75, 0.1737], ["Si", 0.75, 0.5, 0.1737], ["Si", 0.125, 0.125, 0.1302], ["Si", 0.375, 0.375, 0.1302], ["Si", 0.125, 0.625, 0.1302], ["Si", 0.375, 0.875, 0.1302], ["Si", 0.625, 0.125, 0.1302], ["Si", 0.875, 0.375, 0.1302], ["Si", 0.625, 0.625, 0.1302], ["Si", 0.875, 0.875, 0.1302], ["Si", 0.002, 0.0018, 0.0866], ["Si", 0.244, 0.2521, 0.0872], ["Si", 0.998, 0.5063, 0.0853], ["Si", 0.2471, 0.7504, 0.0848], ["Si", 0.5036, 0.0001, 0.0852], ["Si", 0.7443, 0.2519, 0.0874], ["Si", 0.4982, 0.504, 0.0864], ["Si", 0.7462, 0.7546, 0.0852], ["Si", 0.1208, 0.3754, 0.0423], ["Si", 0.3719, 0.1289, 0.0455], ["Si", 0.1233, 0.8807, 0.0404], ["Si", 0.3762, 0.6264, 0.0409], ["Si", 0.6216, 0.3777, 0.0431], ["Si", 0.8741, 0.1298, 0.0458], ["Si", 0.6269, 0.8781, 0.0377], ["Si", 0.8758, 0.6385, 0.0412], ["Si", 0.9667, 0.2758, 0.0007], ["Si", 0.271, 0.9914, 0.9996], ["Si", 0.9788, 0.784, 0.9944], ["Si", 0.2664, 0.4777, 0.0003], ["Si", 0.4702, 0.2721, 0.0021], ["Si", 0.7773, 0.9957, 0.9983], ["Si", 0.4755, 0.7741, 0.995], ["Si", 0.7645, 0.4913, 0.0031], ["Sc", 0.9231, 0.3705, 0.5159], ["O", 0.1172, 0.1131, 0.446], ["O", 0.4284, 0.2612, 0.8578], ["O", 0.0626, 0.3569, 0.7164], ["O", 0.9277, 0.2095, 0.8731], ["O", 0.7504, 0.0771, 0.9545], ["O", 0.0853, 0.3665, 0.6253], ["O", 0.2781, 0.7995, 0.9078], ["Sc", 0.3298, 0.2106, 0.9107], ["O", 0.1609, 0.8154, 0.8054], ["Sc", 0.7834, 0.3211, 0.794], ["Sc", 0.9329, 0.5533, 0.836], ["O", 0.556, 0.7389, 0.6086], ["Sc", 0.4598, 0.7116, 0.8868], ["O", 0.2967, 0.2471, 0.6959], ["Sc", 0.0402, 0.9597, 0.6772], ["O", 0.8858, 0.8382, 0.7], ["O", 0.2154, 0.0271, 0.7167], ["O", 0.5815, 0.2329, 0.5662], ["O", 0.9812, 0.3909, 0.8067], ["O", 0.8294, 0.9617, 0.8661], ["O", 0.9563, 0.9, 0.7771], ["Sc", 0.4192, 0.1375, 0.5785], ["Sc", 0.6626, 0.6046, 0.5681], ["O", 0.9766, 0.2235, 0.9512], ["Al", 0.2848, 0.0997, 0.6715], ["O", 0.0721, 0.1293, 0.7885], ["Sc", 0.9391, 0.4695, 0.6098], ["O", 0.3211, 0.581, 0.8719], ["O", 0.6137, 0.5138, 0.6232], ["Al", 0.6684, 0.9597, 0.8599], ["O", 0.2609, 0.5489, 0.5453], ["Al", 0.1928, 0.2065, 0.5316], ["O", 0.9818, 0.6257, 0.7634], ["O", 0.6164, 0.675, 0.785], ["O", 0.2673, 0.2532, 0.4843], ["O", 0.276, 0.2925, 0.5713], ["O", 0.7841, 0.7542, 0.4851], ["O", 0.4226, 0.0796, 0.6427], ["O", 0.4325, 0.475, 0.4697], ["Al", 0.5724, 0.6455, 0.6556], ["O", 0.6755, 0.6961, 0.6953], ["O", 0.7913, 0.4509, 0.5628], ["O", 0.8698, 0.3883, 0.9876], ["O", 0.073, 0.9565, 0.8861], ["O", 0.213, 0.5501, 0.7081], ["O", 0.8399, 0.344, 0.6412], ["O", 0.235, 0.0474, 0.9521], ["Sc", 0.9892, 0.8369, 0.8386], ["O", 0.7606, 0.229, 0.4898], ["Sc", 0.1718, 0.676, 0.6584], ["Al", 0.2497, 0.6885, 0.8283], ["O", 0.0344, 0.7309, 0.9513], ["O", 0.5723, 0.0178, 0.8141], ["O", 0.8468, 0.7128, 0.8413], ["Al", 0.6485, 0.0811, 0.7674], ["O", 0.169, 0.0491, 0.6371], ["O", 0.5342, 0.487, 0.7284], ["Al", 0.7098, 0.4823, 0.9091], ["O", 0.2454, 0.777, 0.6068], ["Sc", 0.0759, 0.2579, 0.835], ["Sc", 0.6975, 0.5613, 0.7453], ["Sc", 0.2006, 0.3911, 0.6726], ["O", 0.7588, 0.5046, 0.8077], ["O", 0.6148, 0.2553, 0.7826], ["Sc", 0.1655, 0.9382, 0.5875], ["Sc", 0.2306, 0.1823, 0.7568], ["Al", 0.9855, 0.7742, 0.7403], ["O", 0.036, 0.2453, 0.5292], ["O", 0.2573, 0.521, 0.6249], ["O", 0.251, 0.0608, 0.5505], ["O", 0.0003, 0.8964, 0.6177], ["O", 0.9576, 0.9491, 0.4771], ["Al", 0.2294, 0.9507, 0.9036], ["Sc", 0.5297, 0.8333, 0.7893], ["Sc", 0.6557, 0.0972, 0.524], ["Sc", 0.6746, 0.3397, 0.6088], ["O", 0.6247, 0.6123, 0.4492], ["O", 0.7713, 0.3717, 0.7308], ["Al", 0.725, 0.8558, 0.7012], ["O", 0.0047, 0.6391, 0.6295], ["O", 0.4902, 0.6183, 0.5426], ["Sc", 0.3208, 0.4127, 0.8408], ["Al", 0.8858, 0.3155, 0.9138], ["O", 0.2194, 0.3338, 0.794], ["Al", 0.6383, 0.1697, 0.9277], ["O", 0.6653, 0.9538, 0.6576], ["O", 0.785, 0.7345, 0.5878], ["O", 0.7003, 0.5396, 0.9604], ["O", 0.2628, 0.6858, 0.4806], ["O", 0.5527, 0.1156, 0.7225], ["Sc", 0.2618, 0.9025, 0.7629], ["Al", 0.4387, 0.1036, 0.8369], ["Sc", 0.6588, 0.8901, 0.594], ["O", 0.8823, 0.3729, 0.4471], ["Sc", 0.3836, 0.6113, 0.7317], ["O", 0.342, 0.0704, 0.7902], ["O", 0.12, 0.8013, 0.7072], ["O", 0.5022, 0.2081, 0.9554], ["O", 0.6192, 0.2401, 0.6593], ["Al", 0.8734, 0.8623, 0.5131], ["O", 0.3755, 0.8867, 0.992], ["O", 0.274, 0.5679, 0.7892], ["O", 0.8716, 0.4675, 0.8929], ["O", 0.5884, 0.0712, 0.8888], ["O", 0.6697, 0.9197, 0.7489], ["O", 0.9504, 0.0995, 0.7079], ["Sc", 0.1672, 0.6549, 0.916], ["Al", 0.1911, 0.4296, 0.5817], ["Sc", 0.9087, 0.2823, 0.6949], ["O", 0.415, 0.6484, 0.6679], ["O", 0.997, 0.7743, 0.5424], ["O", 0.5377, 0.9994, 0.5669], ["O", 0.7165, 0.3104, 0.916], ["O", 0.6154, 0.572, 0.8764], ["O", 0.8861, 0.9017, 0.9793], ["O", 0.8064, 0.1291, 0.7789], ["Al", 0.5698, 0.0861, 0.668], ["O", 0.0433, 0.4843, 0.556], ["Al", 0.6921, 0.6599, 0.8357], ["O", 0.3903, 0.7801, 0.8294], ["Sc", 0.5864, 0.3065, 0.7214], ["Sc", 0.9277, 0.0478, 0.9081], ["Al", 0.9433, 0.058, 0.764], ["Sc", 0.3787, 0.6501, 0.5978], ["Sc", 0.1125, 0.4859, 0.7617], ["O", 0.2034, 0.3139, 0.8808], ["O", 0.3603, 0.3644, 0.9841], ["O", 0.6165, 0.8066, 0.855], ["Sc", 0.1033, 0.6275, 0.5189], ["O", 0.0896, 0.6509, 0.8556], ["O", 0.397, 0.7934, 0.7445], ["O", 0.3854, 0.8742, 0.4509], ["O", 0.3301, 0.0527, 0.8772], ["Al", 0.3747, 0.576, 0.5065], ["O", 0.5072, 0.7291, 0.948], ["O", 0.2069, 0.5303, 0.9581], ["O", 0.5568, 0.0465, 0.4748], ["O", 0.0183, 0.5279, 0.476], ["Al", 0.9414, 0.7588, 0.5975], ["O", 0.7736, 0.9576, 0.544]]}, "structure_after_r2scan": {"lattice_angstrom": [[10.88, 0.0, 0.0], [0.0, 10.88, 0.0], [0.0, 0.0, 31.325]], "sites_fractional": [["Si", 0.0189, 0.0085, 0.4344], ["Si", 0.229, 0.2159, 0.4364], ["Si", 0.9834, 0.4798, 0.4281], ["Si", 0.2929, 0.7659, 0.435], ["Si", 0.489, 0.9814, 0.4352], ["Si", 0.7794, 0.262, 0.4389], ["Si", 0.5223, 0.5188, 0.4303], ["Si", 0.7324, 0.7206, 0.437], ["Si", 0.1331, 0.3685, 0.392], ["Si", 0.3759, 0.1194, 0.3924], ["Si", 0.1316, 0.8654, 0.3944], ["Si", 0.3859, 0.6278, 0.3872], ["Si", 0.6299, 0.3651, 0.3944], ["Si", 0.878, 0.1203, 0.3924], ["Si", 0.6307, 0.871, 0.3936], ["Si", 0.8719, 0.6237, 0.3898], ["Si", 0.0003, 0.2495, 0.3478], ["Si", 0.2495, 0.9965, 0.3483], ["Si", 0.0021, 0.7494, 0.3484], ["Si", 0.2513, 0.5003, 0.3478], ["Si", 0.4996, 0.2477, 0.349], ["Si", 0.7501, 0.9992, 0.3486], ["Si", 0.5067, 0.7558, 0.3458], ["Si", 0.7469, 0.495, 0.3476], ["Si", 0.125, 0.125, 0.3039], ["Si", 0.375, 0.375, 0.3039], ["Si", 0.125, 0.625, 0.3039], ["Si", 0.375, 0.875, 0.3039], ["Si", 0.625, 0.125, 0.3039], ["Si", 0.875, 0.375, 0.3039], ["Si", 0.625, 0.625, 0.3039], ["Si", 0.875, 0.875, 0.3039], ["Si", 0.0, 0.0, 0.2605], ["Si", 0.25, 0.25, 0.2605], ["Si", 0.0, 0.5, 0.2605], ["Si", 0.25, 0.75, 0.2605], ["Si", 0.5, 0.0, 0.2605], ["Si", 0.75, 0.25, 0.2605], ["Si", 0.5, 0.5, 0.2605], ["Si", 0.75, 0.75, 0.2605], ["Si", 0.125, 0.375, 0.2171], ["Si", 0.375, 0.125, 0.2171], ["Si", 0.125, 0.875, 0.2171], ["Si", 0.375, 0.625, 0.2171], ["Si", 0.625, 0.375, 0.2171], ["Si", 0.875, 0.125, 0.2171], ["Si", 0.625, 0.875, 0.2171], ["Si", 0.875, 0.625, 0.2171], ["Si", 0.0, 0.25, 0.1737], ["Si", 0.25, 0.0, 0.1737], ["Si", 0.0, 0.75, 0.1737], ["Si", 0.25, 0.5, 0.1737], ["Si", 0.5, 0.25, 0.1737], ["Si", 0.75, 0.0, 0.1737], ["Si", 0.5, 0.75, 0.1737], ["Si", 0.75, 0.5, 0.1737], ["Si", 0.125, 0.125, 0.1302], ["Si", 0.375, 0.375, 0.1302], ["Si", 0.125, 0.625, 0.1302], ["Si", 0.375, 0.875, 0.1302], ["Si", 0.625, 0.125, 0.1302], ["Si", 0.875, 0.375, 0.1302], ["Si", 0.625, 0.625, 0.1302], ["Si", 0.875, 0.875, 0.1302], ["Si", 0.0004, 0.0026, 0.087], ["Si", 0.2432, 0.253, 0.0876], ["Si", 0.9972, 0.5063, 0.0853], ["Si", 0.2471, 0.7499, 0.0849], ["Si", 0.5028, 0.0003, 0.0855], ["Si", 0.7436, 0.2524, 0.0875], ["Si", 0.4977, 0.5042, 0.0862], ["Si", 0.7462, 0.7544, 0.085], ["Si", 0.1192, 0.3747, 0.0421], ["Si", 0.3702, 0.129, 0.0461], ["Si", 0.1212, 0.8807, 0.0413], ["Si", 0.3753, 0.6265, 0.0403], ["Si", 0.6208, 0.3769, 0.0428], ["Si", 0.8717, 0.1295, 0.0457], ["Si", 0.6246, 0.8781, 0.0376], ["Si", 0.8749, 0.6376, 0.0405], ["Si", 0.965, 0.2738, 0.0006], ["Si", 0.2676, 0.9919, 0.0011], ["Si", 0.9771, 0.7864, 0.9948], ["Si", 0.2641, 0.4776, 0.0004], ["Si", 0.4672, 0.2717, 0.0026], ["Si", 0.7741, 0.9961, 0.9986], ["Si", 0.4725, 0.7764, 0.9951], ["Si", 0.7638, 0.4894, 0.0024], ["Sc", 0.9289, 0.3751, 0.5164], ["O", 0.121, 0.1134, 0.4459], ["O", 0.424, 0.2665, 0.8615], ["O", 0.0526, 0.3651, 0.715], ["O", 0.9223, 0.2117, 0.8736], ["O", 0.7441, 0.0759, 0.9542], ["O", 0.0894, 0.3659, 0.6237], ["O", 0.274, 0.8027, 0.9073], ["Sc", 0.3217, 0.2163, 0.9141], ["O", 0.1522, 0.8132, 0.8048], ["Sc", 0.7778, 0.3236, 0.7966], ["Sc", 0.93, 0.5553, 0.8368], ["O", 0.5567, 0.7408, 0.61], ["Sc", 0.4536, 0.7175, 0.887], ["O", 0.2913, 0.247, 0.6983], ["Sc", 0.0376, 0.9569, 0.6779], ["O", 0.884, 0.8389, 0.7013], ["O", 0.2251, 0.0238, 0.7212], ["O", 0.5856, 0.2348, 0.5682], ["O", 0.977, 0.3927, 0.8069], ["O", 0.8253, 0.9639, 0.8676], ["O", 0.9512, 0.9029, 0.7784], ["Sc", 0.4225, 0.1421, 0.5803], ["Sc", 0.6637, 0.6056, 0.5698], ["O", 0.9756, 0.2193, 0.951], ["Al", 0.2875, 0.0971, 0.6751], ["O", 0.0716, 0.1303, 0.7896], ["Sc", 0.9425, 0.4701, 0.6108], ["O", 0.3187, 0.5855, 0.8716], ["O", 0.6134, 0.5154, 0.6251], ["Al", 0.6653, 0.9606, 0.861], ["O", 0.2639, 0.5518, 0.5454], ["Al", 0.1999, 0.2101, 0.5315], ["O", 0.9788, 0.6276, 0.7649], ["O", 0.613, 0.6764, 0.7863], ["O", 0.2728, 0.2529, 0.4836], ["O", 0.2828, 0.298, 0.5708], ["O", 0.7879, 0.76, 0.4831], ["O", 0.4242, 0.0854, 0.6446], ["O", 0.4382, 0.4787, 0.4704], ["Al", 0.5705, 0.6476, 0.6569], ["O", 0.6727, 0.6985, 0.6966], ["O", 0.794, 0.4526, 0.5649], ["O", 0.8687, 0.3858, 0.9848], ["O", 0.0701, 0.9604, 0.8861], ["O", 0.2109, 0.5499, 0.7083], ["O", 0.8431, 0.3454, 0.6429], ["O", 0.2261, 0.0493, 0.954], ["Sc", 0.9849, 0.8396, 0.8398], ["O", 0.761, 0.2282, 0.4893], ["Sc", 0.1725, 0.6777, 0.6591], ["Al", 0.2438, 0.6897, 0.8289], ["O", 0.0325, 0.7355, 0.9511], ["O", 0.5732, 0.0185, 0.815], ["O", 0.8427, 0.7148, 0.8419], ["Al", 0.6475, 0.0833, 0.7686], ["O", 0.1733, 0.0438, 0.6407], ["O", 0.5294, 0.4898, 0.7299], ["Al", 0.7041, 0.4819, 0.909], ["O", 0.2444, 0.7788, 0.6069], ["Sc", 0.0713, 0.2596, 0.8359], ["Sc", 0.6943, 0.5632, 0.7465], ["Sc", 0.1971, 0.3905, 0.673], ["O", 0.7552, 0.5079, 0.8085], ["O", 0.6106, 0.2562, 0.7849], ["Sc", 0.1673, 0.9418, 0.5891], ["Sc", 0.2348, 0.1802, 0.76], ["Al", 0.9849, 0.7764, 0.742], ["O", 0.0437, 0.252, 0.5293], ["O", 0.2583, 0.523, 0.6253], ["O", 0.2542, 0.0654, 0.5526], ["O", 0.0, 0.8985, 0.6176], ["O", 0.9622, 0.9534, 0.4777], ["Al", 0.2251, 0.9545, 0.9054], ["Sc", 0.5306, 0.8358, 0.7895], ["Sc", 0.6559, 0.0988, 0.5239], ["Sc", 0.6781, 0.342, 0.6105], ["O", 0.6273, 0.6162, 0.4485], ["O", 0.7645, 0.3751, 0.7332], ["Al", 0.7241, 0.8578, 0.702], ["O", 0.0058, 0.6408, 0.6298], ["O", 0.4924, 0.6223, 0.5435], ["Sc", 0.3159, 0.4136, 0.8427], ["Al", 0.8807, 0.3164, 0.9153], ["O", 0.2159, 0.3361, 0.7948], ["Al", 0.6329, 0.1707, 0.9282], ["O", 0.6664, 0.9574, 0.6585], ["O", 0.7855, 0.7356, 0.5888], ["O", 0.6974, 0.5389, 0.9602], ["O", 0.2665, 0.6877, 0.4806], ["O", 0.5507, 0.1175, 0.7241], ["Sc", 0.2698, 0.9057, 0.77], ["Al", 0.4443, 0.1066, 0.8426], ["Sc", 0.6596, 0.8921, 0.5945], ["O", 0.8851, 0.3737, 0.4476], ["Sc", 0.3797, 0.6146, 0.7326], ["O", 0.3455, 0.0742, 0.7955], ["O", 0.1152, 0.7995, 0.7065], ["O", 0.4975, 0.2067, 0.9558], ["O", 0.6225, 0.2431, 0.6619], ["Al", 0.8755, 0.8657, 0.5125], ["O", 0.3715, 0.8882, 0.9909], ["O", 0.2686, 0.5711, 0.7894], ["O", 0.8662, 0.4671, 0.8928], ["O", 0.5809, 0.0749, 0.888], ["O", 0.6691, 0.9219, 0.7496], ["O", 0.9539, 0.1, 0.7088], ["Sc", 0.1646, 0.6569, 0.917], ["Al", 0.1944, 0.4328, 0.5817], ["Sc", 0.9002, 0.2817, 0.6977], ["O", 0.4127, 0.6509, 0.6685], ["O", 0.996, 0.7748, 0.5423], ["O", 0.5392, 0.0032, 0.5683], ["O", 0.7111, 0.3099, 0.9157], ["O", 0.6101, 0.5722, 0.8765], ["O", 0.8844, 0.9042, 0.979], ["O", 0.8058, 0.1355, 0.7775], ["Al", 0.5714, 0.0893, 0.6697], ["O", 0.0458, 0.49, 0.5564], ["Al", 0.6882, 0.6603, 0.8369], ["O", 0.3814, 0.7895, 0.8283], ["Sc", 0.5815, 0.3092, 0.7236], ["Sc", 0.9251, 0.0496, 0.91], ["Al", 0.9429, 0.0601, 0.7647], ["Sc", 0.3788, 0.6527, 0.5984], ["Sc", 0.1076, 0.4881, 0.7616], ["O", 0.1969, 0.318, 0.8816], ["O", 0.3577, 0.3638, 0.9834], ["O", 0.6118, 0.8082, 0.8556], ["Sc", 0.1065, 0.6311, 0.5186], ["O", 0.0864, 0.6521, 0.8566], ["O", 0.3974, 0.7962, 0.7451], ["O", 0.387, 0.8756, 0.4503], ["O", 0.3272, 0.0581, 0.8807], ["Al", 0.3783, 0.5794, 0.5068], ["O", 0.5045, 0.734, 0.9475], ["O", 0.2044, 0.5287, 0.9576], ["O", 0.5556, 0.0469, 0.4752], ["O", 0.0223, 0.5291, 0.476], ["Al", 0.9425, 0.7602, 0.5975], ["O", 0.7737, 0.9582, 0.5438]]}, "definitions": "The barrier for holes is the channel's valence edge less the insulator's, and that for electrons is the insulator's conduction edge less the channel's. By our own rule, the glass's valence edge passes over one filled level for every 20 anions, which in oxides usually puts it 0.2 to 0.7 eV under the highest, and with nitrogen can put it further. Its conduction edge passes over up to as many empty levels that are spread over fewer than ten atoms.", "run_times": ["r²SCAN and HSE06 on the channel's crystal in our DFT code (8 atoms): 26 s on 16 vCPUs (Intel Xeon).", "melt, quench and vibrations of the glass with PET-MAD, 6 runs (115 atoms): 2,468 to 2,528 s each on 4 vCPUs (AMD EPYC).", "r²SCAN relaxation of the glass in our DFT code, 6 runs (115 atoms): 87 to 407 s each on 16 vCPUs (AMD EPYC, Intel Xeon).", "levels of the glass in our DFT code, once with HSE06 and twice with dielectric-dependent PBE0, 6 runs (115 atoms): 326 to 812 s each on 16 vCPUs (AMD EPYC, Intel Xeon).", "melt and quench of the insulator on the channel with PET-MAD, 10 runs (229 atoms): 673 to 4,716 s each on 16 vCPUs (AMD EPYC, Intel Xeon).", "r²SCAN relaxation of the stack in our DFT code, 10 runs (229 atoms): 93 to 217 s each on 16 vCPUs (AMD EPYC)."]}